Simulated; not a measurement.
{"formula": "RbH2PO3", "space_group": "P2_1/c", "property": "point defect", "of": {"defect": "C on O's site", "site": ["O", "4e", 0.3297, 0.1291, 0.7612]}, "method": {"name": "r²SCAN supercell at one k-point, searched from several starting structures in PBEsol, corrected for its size, and set against HSE06's band edges", "program": "VASP 6.6.1, with our DFT code for the band edges and the permittivity, and pydefect 0.10.1 for the correction", "known_error": "Twenty-four acceptors' levels were 0.26 eV from measured ones on average, and mostly too deep; formation energies were 0.5 eV off for Schottky and Frenkel pairs, nearly all in halides, and a like calculation of neutral oxygen vacancies was 0.8 eV off."}, "notes": ["The remaining notes are on the crystal's structure and ground state.", "The gap in r²SCAN is typically 20 to 30% too narrow, by our tests."], "caution": "Some of these results are doubtful; see the notes after them.", "structure": {"cell": {"a": 7.547, "b": 8.695, "c": 12.535, "beta": 102.59}, "sites": [["Rb", "4e", 0.0531, 0.0192, 0.2305], ["Rb", "4e", 0.3992, 0.2408, 0.4875], ["H", "4e", 0.1945, 0.5906, 0.0187], ["H", "4e", 0.2676, 0.5916, 0.5487], ["H", "4e", 0.2357, 0.1505, 0.6931], ["H", "4e", 0.3704, 0.6384, 0.2444], ["P", "4e", 0.0719, 0.715, 0.0027], ["P", "4e", 0.4738, 0.5022, 0.2529], ["O", "4e", -0.0008, 0.7368, 0.1036], ["O", "4e", 0.062, 0.1891, 0.604], ["O", "4e", 0.1943, 0.6436, 0.4815], ["O", "4e", 0.3297, 0.1291, 0.7612], ["O", "4e", 0.395, 0.0052, 0.1374], ["O", "4e", 0.4497, 0.5149, 0.847]], "relaxed_in": "r²SCAN", "starting_structure": "a measured one from the Crystallography Open Database"}, "values": {"host_band_gap_eV": 8.1, "stable_charges": [2, 1, 0, -1, -2], "transition_levels": [{"charges": "+2/+1", "above_valence_band_eV": 2.98, "below_conduction_band_eV": 5.12}, {"charges": "+1/0", "above_valence_band_eV": 3.03, "below_conduction_band_eV": 5.07}, {"charges": "0/-1", "above_valence_band_eV": 3.41, "below_conduction_band_eV": 4.69}, {"charges": "-1/-2", "above_valence_band_eV": 6.01, "below_conduction_band_eV": 2.08}], "formation_energy_with_fermi_level_at_valence_band_top_eV": {"+2": -0.35, "+1": 2.63, "0": 5.65, "-1": 9.07, "-2": 15.08}, "formation_energy_with_fermi_level_in_mid_gap_eV": 5.02, "growth_for_these_energies": {"chemical_potentials_from_elements_at_0_K_eV": {"C": -1.22, "O": -3.41}, "in_equilibrium_with": ["solid PH₃ from our own calculations", "solid Rb₂HPO₃ (structure by analogy)", "solid RbH₂PO₄ from the Materials Project", "solid CH₄ from the Materials Project", "solid RbPO₃ from the Materials Project"]}, "unpaired_electrons": {"+2": 0, "+1": 1, "0": 0, "-1": 1, "-2": 0}, "capture_of_a_carrier": {"charge_before": 0, "captures": "electron", "zero_phonon_line_eV": 4.69, "relaxation_energy_eV": 3.61, "mean_phonon_energy_meV": 61, "huang_rhys_factor": 59.4, "classical_barrier_to_nonradiative_capture_eV": 0.08, "emission_peak_if_radiative_eV": null, "emission_width_at_300_K_eV": null}}, "ground_state": {"method": "r²SCAN", "program": "our DFT code", "energy_above_hull_meV_per_atom": 4, "magnetic_order": "none"}, "notes_on_the_results": {"notes": ["Charges from +2 to −2 were calculated, in a supercell of 112 atoms whose images lie 11.5 Å apart. There, at one mean-value k-point, away from Γ, VASP relaxed 16 defect structures with PBEsol, and then, with r²SCAN, the best at each charge that the defect held. A relaxation stops, often at its first step in the second functional, once it is predicted to gain under 4 meV more in the first or 8 meV in the second, and that gain is counted. One that runs out of steps may have up to 50 meV left. The size correction (after Kumagai and Oba) uses a static permittivity of 4.7 to 5.6 by axis. Of three sites it is on the one that is lowest at a charge of −2, by 0.04 and 1.87 eV in PBEsol. Its other charges were started only there, and on another site its levels may differ. Of the six sites that O has, only three were calculated.", "Aligned by the mean electrostatic potential, HSE06's valence-band top lies 0.77 eV below r²SCAN's, and its conduction-band bottom 0.25 eV above r²SCAN's, whose gap is 7.08 eV with the supercell's settings. Unless it is said below, a deep level stays put while those edges move, so its depth changes by that edge's shift.", "At a charge of −2, it has 1 H at 1.10 Å and 1 P at 1.64 Å, where O had 1 H at 1.00 Å and 1 P at 1.60 Å, and lies 0.3 Å off the site. At a charge of −1, with one unpaired electron and 78% of the atoms' spin on one C, it has 1 H at 1.10 Å and 1 P at 1.71 Å, where O had 1 H at 1.00 Å and 1 P at 1.60 Å, and lies 0.3 Å off the site. At a charge of 0, it has 1 H at 1.10 Å and 1 P at 1.70 Å, where O had 1 H at 1.00 Å and 1 P at 1.60 Å, and lies 0.6 Å off the site. At a charge of +1, with one unpaired electron and 94% of the atoms' spin on one P and three O, it has 2 H at 1.09 Å and 1 P at 1.74 Å, where O had 1 H at 1.00 Å and 1 P at 1.60 Å, and lies 0.9 Å off the site, and one H atom has moved 1.5 Å towards the defect's site. At a charge of +2, it has 2 H at 1.09 Å and 1 P at 1.73 Å, where O had 1 H at 1.00 Å and 1 P at 1.60 Å, and lies 0.9 Å off the site, and one H atom has moved 1.7 Å towards the defect's site.", "By these energies the crystal can't form from H₂ and O₂ at 1000 K and 1 bar (−0.71 eV for H and −1.10 eV for O), so, of the growths that its competing phases allow, the one that needs the least of those gases is taken, whether or not it is the best. These energies put the crystal 4 meV per atom above its competing phases of other formulas, which is within the functional's error, so it is taken as level with them, which narrows the chemical potentials' range or fixes them.", "At a charge of 0 the defect can capture an electron from the conduction-band bottom, which frees 4.69 eV. The atoms then move, by 6.8 amu^½ Å in mass-weighted distance, and give 3.61 eV to phonons, so the emission peaks at 1.08 eV. Of that relaxation, 0.40 eV is the correction for the cell's size, mostly for the ions' polarisation beyond it. The motion and its forces are only those within the cell. By the forces that set off that motion, the phonons' mean energy is 61 meV, and so the Huang–Rhys factor is 59. That makes the band 1.10 eV wide at half its height in the cold, and 1.21 eV at 300 K. The two states' parabolas cross 0.08 eV up, which is the classical barrier to capture without light. Any error in HSE06's gap passes into these energies. Stiff modes rule the phonons' mean energy, so the Huang–Rhys factor is a lower bound. By these energies so much of what the capture frees goes to phonons that it would hardly give light, so its peak and width are only for information. The electron is taken from its band's edge, though by this method it first traps itself in this crystal, by 2.18 eV, which would lower the zero-phonon line by as much. In our tests in GaN, this method's emission peaks were 0.15 to 0.9 eV too low.", "With the Fermi level less than 0.18 eV above the valence-band top, or less than 0.56 eV below the conduction-band bottom, its energy is below zero, so it would form until it had pushed the Fermi level back.", "By this method, the last electron at a charge of −2 is bound hardly more deeply, if at all, than one that traps itself in the perfect crystal, which gains 2.18 eV with its self-interaction avoided. So it may belong or pass to the host, and that charge may not be stable. The charge +1 is stable by only 0.02 eV, which is within this method's error, so it may not be stable at all. Only the nearest neighbours are listed, so longer bonds may be left out. HSE06 often makes so wide a gap too narrow, by a few tenths of an eV or, in the widest, by over 2 eV, so levels may lie further from one edge or both than is given, and one just inside the true gap may be missed. The edges' error also passes into the formation energies of charged states, and of those with a shallow or localised carrier."]}, "run_times": {"this_property": ["Our DFT code, r²SCAN single point (56 atoms, 12 k-points): 10 s on 16 vCPUs (AMD EPYC).", "Our DFT code, HSE06 single point with band energies (56 atoms, 12 k-points, bands at 2 k-points): 3.8 min on 32 vCPUs (AMD EPYC).", "Our DFT code, r²SCAN single point with band energies (56 atoms, 24 k-points, bands at 4 k-points): 12 s on 16 vCPUs (AMD EPYC).", "Our DFT code, r²SCAN DFPT Γ-point phonons, permittivity and Born charges with their ground state (56 atoms, 12 k-points, further k-points of its own for the field's response): 2.8 min on 16 vCPUs (AMD EPYC).", "pydefect, finite-size charge corrections, 20 runs: 2 to 4 s each on 4 vCPUs, summing to 52 s.", "Its runs, timed or not, include those on the perfect crystal, and any on an element, but not those behind its hull of competing phases."]}}